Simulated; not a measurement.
{"formula": "Fe(NH3)2PO4", "space_group": "P2_1/c", "property": "orbital make-up of the electronic states", "method": {"name": "r²SCAN+U (U = 2.5 eV on Fe), with Löwdin's projections of the states", "program": "our DFT code", "known_error": "In our tests on eleven compounds of Cr to Ni, VASP's U, which acts on other orbitals than our DFT code's, gave the d states 1 to 9 points more of the valence edge, in one made the lowest empty state another band's, and moved the d states' centre up by up to 0.4 eV and the anion's p down by up to 0.6 in the five where those were compared, while another choice of orbitals often changes a share by 10 to 60% of itself."}, "notes": ["Our DFT code projects the states on free atoms' orbitals, made orthogonal by Löwdin's method, and our own script averages over energy, so counts and shares are approximate.", "A shell's centre is the mean energy of the middle 80% of its filled states, over all its element's atoms, and its marks are the means around their 10% and 90% points. Its count includes its share of the bonds, so a formally empty shell has one too.", "What a shell has below the lowest energy that is counted, as in the 2s bands of N, O and F, is left out, so its count can be short.", "Energies are from the valence-band top, and states are counted down to −12 eV. A shell may have gaps between its marks, so its centre is a mean and needn't be a level. Weight in a distant band can pull a mark far out, and the centre too.", "The U lowers the filled states of the shell that it acts on and raises the empty ones, so these figures depend on its size.", "The shares of the highest filled and the lowest empty state are means over any states that are degenerate with them. Those within 0.3 eV can differ, since a flatter band nearby can outweigh that state.", "The rest of the states lies in shells that aren't named, such as most elements' outer s, or in no orbital, as between the atoms. Most metals' empty p shells aren't projected on, so their neighbours' counts and shares take in part of that weight.", "The remaining notes are on the crystal's structure and ground state.", "In our tests on oxides, the gap in r²SCAN with a U missed measured ones by 0.5 eV on average, and was about as often too wide as too narrow.", "r²SCAN+U can choose the wrong magnetic order, or give one to a crystal that really has none."], "values": {"filled_shells": {"Fe 3d": {"electrons_per_atom": 5.6, "centre_eV": -5.57, "lower_mark_eV": -7.3, "upper_mark_eV": -1.7}, "P 3p": {"electrons_per_atom": 1.0, "centre_eV": -4.96, "lower_mark_eV": -6.8, "upper_mark_eV": -2.4}, "O 2p": {"electrons_per_atom": 5.1, "centre_eV": -2.76, "lower_mark_eV": -6.7, "upper_mark_eV": -0.5}, "N 2p": {"electrons_per_atom": 4.4, "centre_eV": -4.93, "lower_mark_eV": -6.9, "upper_mark_eV": -1.2}, "H 1s": {"electrons_per_atom": 0.4, "centre_eV": -6.38, "lower_mark_eV": -7.1, "upper_mark_eV": -4.9}}, "shares_within_0.3_eV_of_the_valence_band_top_percent": {"O 2p": 60, "N 2p": 25, "Fe 3d": 11, "the rest": 4}, "shares_within_0.3_eV_of_the_conduction_band_bottom_percent": {"Fe 3d": 92, "O 2p": 6, "H 1s": 1, "the rest": 1}, "shares_of_the_highest_filled_state_percent": {"N 2p": 48, "O 2p": 34, "Fe 3d": 12, "H 1s": 1, "the rest": 5}, "shares_of_the_lowest_empty_state_percent": {"Fe 3d": 92, "O 2p": 5, "P 3p": 1, "the rest": 1}}, "structure": {"cell": {"a": 6.386, "b": 10.148, "c": 9.637, "beta": 128.25}, "sites": [["Fe", "4e", 0.1656, 0.1581, 0.4115], ["P", "4e", 0.209, 0.6619, 0.9592], ["O", "4e", 0.0603, 0.7187, 0.3379], ["O", "4e", 0.126, 0.5353, 0.8468], ["O", "4e", 0.1469, 0.6501, 0.0899], ["O", "4e", 0.4879, 0.1819, 0.4261], ["N", "4e", 0.2336, 0.1439, 0.0126], ["N", "4e", 0.4171, 0.1034, 0.687], ["H", "4e", 0.1444, 0.0778, 0.9111], ["H", "4e", 0.156, 0.1358, 0.0781], ["H", "4e", 0.3261, 0.025, 0.6956], ["H", "4e", 0.4025, 0.5733, 0.7751], ["H", "4e", 0.4328, 0.127, 0.0995], ["H", "4e", 0.4441, 0.1761, 0.77]], "relaxed_in": "r²SCAN+U (U = 2.5 eV on Fe)", "starting_structure": "a calculated one from the Materials Project"}, "ground_state": {"method": "r²SCAN+U", "program": "our DFT code", "energy_above_hull_meV_per_atom": 0, "magnetic_order": "antiferromagnetic"}, "run_times": {"this_property": ["Our DFT code, r²SCAN+U single point with density of states (112 atoms, 3×3×3 k-mesh, 6×6×6 k-mesh for the density of states, spin-polarised): 14 min on 16 vCPUs (AMD EPYC)."]}}